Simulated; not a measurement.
{"formula": "Pt5Se4", "space_group": "P2_1/c", "property": "a calculation that gave no result", "of": "relaxed structure and ground state", "method": {"name": "r²SCAN", "program": "ABINIT 10.8.3", "in_general": "The crystal is relaxed with density functional theory in ABINIT, a plane-wave PAW code, using r²SCAN, a meta-GGA functional, with spin. DFT starts from a learned potential's guess (PET-MAD or PET-OMat) where that lies near the starting structure, and from the starting structure too where the guess goes far. A few collinear magnetic orders are tried wherever a moment survives, and the relaxation keeps the starting symmetry unless such an order lowers it. All this is at 0 K, for perfectly ordered crystals, without zero-point energy, spin–orbit coupling, a Hubbard U or long-range dispersion forces. ABINIT's PAW files are the JTH set, which was made with PBE."}, "notes": ["Its times may leave out other runs that it had begun."], "structure": {"relaxed_in": null, "starting_structure": "a measured one from the Crystallography Open Database", "before_relaxation": {"space_group": "P2_1/c", "cell": {"a": 6.577, "b": 4.61, "c": 11.122, "beta": 101.59}, "sites": [["Pt", "2a", 0, 0, 0], ["Pt", "4e", 0.223, 0.163, 0.674], ["Pt", "4e", 0.331, 0.67, 0.003], ["Se", "4e", 0.089, 0.132, 0.364], ["Se", "4e", 0.491, 0.532, 0.359]]}}, "notes_on_the_results": {"notes": ["Our own script stopped ABINIT's run of band energies, because its log had been silent for 30 minutes. But ABINIT logs only the first k-point of such a run, so it was probably still working. That is listed as an error, though the stop was ours."]}, "run_times": {"this_calculation": ["ABINIT, r²SCAN single point, 4 runs (18 atoms): from 4.5 min (72 k-points, light settings) to 17 min (72 k-points, spin-polarised, light settings) on 16 vCPUs (AMD EPYC), summing to 43 min.", "The learned potential PET-OMat, finite-difference Hessian to precondition DFT's relaxation (18 atoms): 10 s on 4 vCPUs (AMD EPYC).", "ABINIT, r²SCAN relaxation (18 atoms, 72 k-points, 3 steps): 17 min on 16 vCPUs (AMD EPYC).", "ABINIT, r²SCAN single point with band energies, unfinished (18 atoms, 144 k-points): 52 min on 16 vCPUs (AMD EPYC).", "Together these used 30 vCPU-hours."]}}